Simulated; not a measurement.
{"title": "Ta dissolved in Zr", "series": ["Guests in Zr, on the host's site", "Ta in elemental metals, on the host's site"], "method": "Plane-wave PAW DFT in our DFT code, in a neutral periodic cell of the ideal crystal, of fixed size, at 0 K, with no zero-point energy or spin–orbit coupling. The learned potential PET-MAD-S 1.6 proposed starting structures, and gives none of the values. r²SCAN relaxed them with quicker settings: a 2×2×2 k-mesh, a smearing of 0.2 eV, coarser grids, larger cores for a host's late metals, and plane waves that fade out around 390 eV. r²SCAN's energies are single points at those structures, on a 5×5×4 mesh (interpolated from a coarser one) with that cutoff at 390 eV and a search for lower electronic and magnetic states, and are extrapolated from a smearing of 0.1 eV to none. PBEsol, RPBE and optB86b-vdW gave single points on the coarse mesh, with spin only where r²SCAN has moments and with those structures stretched to each one's own lattice, and take r²SCAN's correction for the mesh. Tantalum has 13 valence electrons.", "definitions": "A solution energy is that of putting one guest atom in the crystal, and is positive where that costs energy. The guest comes from body-centred cubic Ta. A removed host atom joins the host. A relaxation volume is by how much the defect would swell the crystal at a fixed shape (which the bulk modulus also assumes), from the cell's pressure. The strain energy is roughly what that swelling would take off the solution energy, and hasn't been taken off. A route's highest saddle includes the making of any vacancy, and so is its activation energy in equilibrium, along its easiest direction. Routes and sites that aren't listed aren't compared, and may be lower.", "known_errors": "These solution energies haven't been checked against measurements. In metals, solutes' activation energies by vacancies were on average 6% off the measured ones, and their differences 74%. That misses our mark for the differences. In tests, a final mesh 1.6 times as dense moved 9 solution energies by 0.03 eV on average (0.9% of their size, and 0.06 eV at most). Cells of twice the size moved 15 solution energies by 0.05 eV on average (1.4% of their size, and 0.19 eV at most). VASP in our DFT code's place moved 9 solution energies by 0.01 eV on average (0.3% of their size, and 0.03 eV at most).", "host": {"name": "Zr", "structure": "hexagonal close-packed", "space_group": "P6_3/mmc (194)", "r²SCAN lattice constants, Å": [3.245, 3.245, 5.155], "r²SCAN bulk modulus, GPa": 95, "supercell": "96 sites, at least 12.98 Å from their images"}, "sites": {"on the Zr site": {"solution energy, eV": {"r²SCAN": 0.72, "PBEsol": 0.66, "RPBE": 0.64, "optB86b-vdW": 0.64}, "agreement": "r²SCAN, PBEsol, RPBE and optB86b-vdW put it from 0.64 to 0.72 eV, a spread of 11% of r²SCAN's value.", "in r²SCAN": {"guest's nearest atoms' distances, Å": {"Zr": [3.13, 3.13, 3.13, 3.13, 3.13, 3.13, 3.19, 3.19, 3.19, 3.2, 3.2, 3.2]}, "guest's moment, μB": 0.0, "relaxation volume, Å³": -6.3, "those distances in the perfect crystal, Å": {"Zr": [3.19, 3.19, 3.19, 3.19, 3.19, 3.19, 3.24, 3.24, 3.24, 3.24, 3.24, 3.24]}, "guest's distance from the site, Å": 0.01, "largest move of a host atom, Å": 0.06, "strain energy of the fixed cell, eV": 0.01, "atoms around the guest (x y z from it, Å)": "Zr 1.58 -0.91 -2.55; Zr -1.58 -0.91 -2.55; Zr -1.58 -0.91 2.55; Zr 0.00 1.83 -2.54; Zr 1.58 -0.91 2.55; Zr 0.00 1.83 2.55; Zr 1.58 -2.77 0.00; Zr 3.19 0.02 0.00; Zr -1.59 -2.77 0.00; Zr 1.60 2.77 0.00; Zr -3.20 0.02 0.00; Zr -1.61 2.76 0.00"}}}, "compared": {"each route's highest saddle over the guest on its lowest site, eV": {"by vacancies": {"r²SCAN": 3.21, "PBEsol": 2.95, "RPBE": 2.9, "optB86b-vdW": 2.94}}}, "run_times": ["r²SCAN relaxation of the perfect supercell, in our DFT code (96 atoms): 91 s on 16 vCPUs (AMD EPYC).", "r²SCAN single points at the full cutoff, on the fine mesh with a search for lower electronic states, and on the coarse mesh, in our DFT code, 2 runs (96 atoms): 557 to 1,165 s each on 16 vCPUs (AMD EPYC).", "single points in PBEsol, RPBE, optB86b-vdW, in our DFT code, 2 runs (96 atoms): 147 to 209 s each on 8 vCPUs (AMD EPYC).", "relaxations of a reference crystal or molecule in each functional, in our DFT code, 4 runs (1 to 2 atoms): 5 to 13 s each on 8 vCPUs (AMD EPYC).", "a search for single sites' forms with the learned potential PET-MAD-S 1.6, which only proposes structures (96 atoms): 64 s on 4 vCPUs (AMD EPYC).", "r²SCAN relaxations of one site, in our DFT code (96 atoms): 195 s on 8 vCPUs (AMD EPYC)."]}